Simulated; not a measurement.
{"series": "Ions by the loss of Me from HfMeX, in the gas", "what_changes": "the ligand X", "about": "These values are gathered from the members' own records, and the series may have further members that aren't given here. A pair of members is compared in the methods that have both. The methods disagree on it if two put it in opposite orders, each by more than any stated margin, and it's otherwise too close to tell if one is within that margin. Signs are counted likewise. A percentage is null where the mean size is within the margin. Agreement between methods doesn't show that they're right.", "quantities": [{"quantity": "the threshold at 0 K of dissociative attachment, with the electron on what is lost, in eV", "methods_and_checks": ["A threshold is the least energy that an electron has to bring for the parts at rest, with no barrier or resonance calculated, and a negative one means that the step gives out energy. Single points in PySCF, in a triple-zeta basis with diffuse functions (quadruple zeta for CCSD(T)), on ωB97X-D3(BJ) structures, with a shared spin–orbit shift and, unless the value is vertical, zero-point energy. A member may never have been made. Each ion has the lowest form that any start reached. Other isomers weren't searched for, and may lie lower. Thresholds of attachment aren't checked against measurements."], "members": [{"member": "e⁻ + HfCpMe → HfCp + CH3⁻ (X = Cp)", "note": "In ωB97M-V, HfCpMe is a mixture of spins (⟨S²⟩ is 0.41, against 0.00 for a pure singlet), and no energy is corrected for that. In the reference determinant of CCSD(T), HfCp is a mixture of spins (⟨S²⟩ is 0.97, against 0.75 for a pure doublet), which makes CCSD(T) and B2GP-PLYP-D3(BJ) less sure.", "ωB97M-V": 3.08, "PBE0-D3(BJ)": 3.14, "r²SCAN-D4": 3.13, "B2GP-PLYP-D3(BJ)": 3.13, "CCSD(T)": 2.89}, {"member": "e⁻ + Hf(MeCp)Me → Hf(MeCp) + CH3⁻ (X = MeCp, methylcyclopentadienyl)", "note": "In ωB97M-V, Hf(MeCp)Me is a mixture of spins (⟨S²⟩ is 0.40, against 0.00 for a pure singlet), and no energy is corrected for that. In the reference determinant of CCSD(T), Hf(MeCp) is a mixture of spins (⟨S²⟩ is 0.96, against 0.75 for a pure doublet), which makes CCSD(T) and B2GP-PLYP-D3(BJ) less sure.", "ωB97M-V": 3.08, "PBE0-D3(BJ)": 3.13, "r²SCAN-D4": 3.11, "B2GP-PLYP-D3(BJ)": 3.13, "CCSD(T)": 2.88}, {"member": "e⁻ + HfMe2 → HfMe + CH3⁻ (X = Me)", "ωB97M-V": 2.98, "PBE0-D3(BJ)": 3.14, "r²SCAN-D4": 3.14, "B2GP-PLYP-D3(BJ)": 3.07, "CCSD(T)": 2.99}, {"member": "e⁻ + HfMeF → HfF + CH3⁻ (X = F)", "ωB97M-V": 2.86, "PBE0-D3(BJ)": 2.96, "r²SCAN-D4": 3.07, "B2GP-PLYP-D3(BJ)": 2.95, "CCSD(T)": 2.88}, {"member": "e⁻ + HfMeCl → HfCl + CH3⁻ (X = Cl)", "note": "In the reference determinant of CCSD(T), HfMeCl is a mixture of spins (⟨S²⟩ is 0.49, against 0.00 for a pure singlet), which makes CCSD(T) less sure. In the reference determinant of B2GP-PLYP-D3(BJ), HfCl is a mixture of spins (⟨S²⟩ is 0.90, against 0.75 for a pure doublet), which makes B2GP-PLYP-D3(BJ) less sure.", "ωB97M-V": 3.02, "PBE0-D3(BJ)": 3.19, "r²SCAN-D4": 3.22, "B2GP-PLYP-D3(BJ)": 3.11, "CCSD(T)": 2.94}, {"member": "e⁻ + HfMe(NMe2) → Hf(NMe2) + CH3⁻ (X = NMe2, dimethylamido)", "ωB97M-V": 2.97, "PBE0-D3(BJ)": 3.04, "r²SCAN-D4": 3.08, "B2GP-PLYP-D3(BJ)": 3.07, "CCSD(T)": 3.0}, {"member": "e⁻ + HfMe(OMe) → Hf(OMe) + CH3⁻ (X = OMe, methoxo)", "ωB97M-V": 2.88, "PBE0-D3(BJ)": 2.93, "r²SCAN-D4": 2.77, "B2GP-PLYP-D3(BJ)": 2.97, "CCSD(T)": 2.87}], "agreement": {"margin": 0.05, "all methods": {"on_each_member's_sign": {"agree": 7, "disagree": 0}, "on_each_pair's_order": {"agree": 5, "disagree": 7, "too_close_to_tell": 9}}, "PBE0-D3(BJ) against ωB97M-V": {"on_each_member's_sign": {"agree": 7, "disagree": 0}, "on_each_pair's_order": {"agree": 12, "disagree": 1, "too_close_to_tell": 8}, "mean_difference": 0.0943, "mean_absolute_difference_as_percent_of_the_mean_size": 3.2, "mean_absolute_difference_in_changes_between_members_as_percent_of_their_mean_size": 55.9}, "r²SCAN-D4 against ωB97M-V": {"on_each_member's_sign": {"agree": 7, "disagree": 0}, "on_each_pair's_order": {"agree": 8, "disagree": 2, "too_close_to_tell": 11}, "mean_difference": 0.0929, "mean_absolute_difference_as_percent_of_the_mean_size": 4.2, "mean_absolute_difference_in_changes_between_members_as_percent_of_their_mean_size": 127.0}, "B2GP-PLYP-D3(BJ) against ωB97M-V": {"on_each_member's_sign": {"agree": 7, "disagree": 0}, "on_each_pair's_order": {"agree": 14, "disagree": 0, "too_close_to_tell": 7}, "mean_difference": 0.08, "mean_absolute_difference_as_percent_of_the_mean_size": 2.7, "mean_absolute_difference_in_changes_between_members_as_percent_of_their_mean_size": 20.7}, "CCSD(T) against ωB97M-V": {"on_each_member's_sign": {"agree": 7, "disagree": 0}, "on_each_pair's_order": {"agree": 6, "disagree": 5, "too_close_to_tell": 10}, "mean_difference": -0.06, "mean_absolute_difference_as_percent_of_the_mean_size": 2.6, "mean_absolute_difference_in_changes_between_members_as_percent_of_their_mean_size": 108.1}}}, {"quantity": "the threshold at 0 K of dissociative ionisation, in eV", "methods_and_checks": ["A threshold is the least energy that an electron has to bring for the parts at rest, with no barrier or resonance calculated, and a negative one means that the step gives out energy. Single points in PySCF, in a triple-zeta basis with diffuse functions (quadruple zeta for CCSD(T)), on ωB97X-D3(BJ) structures, with a shared spin–orbit shift and, unless the value is vertical, zero-point energy. A member may never have been made. Each ion has the lowest form that any start reached. Other isomers weren't searched for, and may lie lower. The check that follows covers only the members that are marked as within it. On 16 measured thresholds of dissociative ionisation (of halomethanes, three hydrides and three carbonyls), ωB97M-V is off by a mean of 0.25 eV (2.1%), which passes the limit of 3% that was set beforehand, as do its trends."], "members": [{"member": "e⁻ + HfCpMe → HfCp⁺ + CH3 + 2 e⁻ (X = Cp)", "note": "The methods disagree on the spin of HfCp⁺: the triplet is lower in PBE0-D3(BJ) and r²SCAN-D4, by up to 0.08 eV. The relaxed HfCp⁺ is taken as the singlet in every method. In ωB97M-V, HfCpMe is a mixture of spins (⟨S²⟩ is 0.41, against 0.00 for a pure singlet), and no energy is corrected for that. Its own record has more doubts.", "ωB97M-V": 9.11, "PBE0-D3(BJ)": 8.97, "r²SCAN-D4": 8.9, "B2GP-PLYP-D3(BJ)": 9.02, "CCSD(T)": 9.11}, {"member": "e⁻ + Hf(MeCp)Me → Hf(MeCp)⁺ + CH3 + 2 e⁻ (X = MeCp, methylcyclopentadienyl)", "note": "The methods disagree on the spin of Hf(MeCp)⁺: the triplet is lower in PBE0-D3(BJ) and r²SCAN-D4, by up to 0.07 eV. The relaxed Hf(MeCp)⁺ is taken as the singlet in every method. In ωB97M-V, Hf(MeCp)Me is a mixture of spins (⟨S²⟩ is 0.40, against 0.00 for a pure singlet), and no energy is corrected for that. Its own record has more doubts.", "ωB97M-V": 9.0, "PBE0-D3(BJ)": 8.85, "r²SCAN-D4": 8.77, "B2GP-PLYP-D3(BJ)": 8.91, "CCSD(T)": 9.0}, {"member": "e⁻ + HfMe2 → HfMe⁺ + CH3 + 2 e⁻ (X = Me)", "note": "In ωB97M-V, HfMe⁺ is a mixture of spins (⟨S²⟩ is 0.33, against 0.00 for a pure singlet), and no energy is corrected for that.", "ωB97M-V": 9.4, "PBE0-D3(BJ)": 9.41, "r²SCAN-D4": 9.31, "B2GP-PLYP-D3(BJ)": 9.4, "CCSD(T)": 9.51}, {"member": "e⁻ + HfMeF → HfF⁺ + CH3 + 2 e⁻ (X = F)", "note": "In ωB97M-V, HfF⁺ is a mixture of spins (⟨S²⟩ is 0.38, against 0.00 for a pure singlet), and no energy is corrected for that.", "ωB97M-V": 10.06, "PBE0-D3(BJ)": 10.0, "r²SCAN-D4": 9.96, "B2GP-PLYP-D3(BJ)": 10.05, "CCSD(T)": 10.15}, {"member": "e⁻ + HfMeCl → HfCl⁺ + CH3 + 2 e⁻ (X = Cl)", "note": "In the reference determinant of CCSD(T), HfMeCl is a mixture of spins (⟨S²⟩ is 0.49, against 0.00 for a pure singlet), which makes CCSD(T) less sure. In ωB97M-V, HfCl⁺ is a mixture of spins (⟨S²⟩ is 0.39, against 0.00 for a pure singlet), and no energy is corrected for that.", "ωB97M-V": 10.06, "PBE0-D3(BJ)": 10.03, "r²SCAN-D4": 9.92, "B2GP-PLYP-D3(BJ)": 10.03, "CCSD(T)": 10.06}, {"member": "e⁻ + HfMe(NMe2) → Hf(NMe2)⁺ + CH3 + 2 e⁻ (X = NMe2, dimethylamido)", "note": "In the reference determinant of CCSD(T), Hf(NMe2)⁺ is a mixture of spins (⟨S²⟩ is 0.42, against 0.00 for a pure singlet), which makes CCSD(T) less sure.", "ωB97M-V": 8.92, "PBE0-D3(BJ)": 8.87, "r²SCAN-D4": 8.83, "B2GP-PLYP-D3(BJ)": 8.82, "CCSD(T)": 8.98}, {"member": "e⁻ + HfMe(OMe) → Hf(OMe)⁺ + CH3 + 2 e⁻ (X = OMe, methoxo)", "note": "In the reference determinant of CCSD(T), Hf(OMe)⁺ is a mixture of spins (⟨S²⟩ is 0.44, against 0.00 for a pure singlet), which makes CCSD(T) less sure.", "ωB97M-V": 9.04, "PBE0-D3(BJ)": 8.99, "r²SCAN-D4": 8.74, "B2GP-PLYP-D3(BJ)": 8.95, "CCSD(T)": 9.07}], "agreement": {"margin": 0.05, "all methods": {"on_each_member's_sign": {"agree": 7, "disagree": 0}, "on_each_pair's_order": {"agree": 16, "disagree": 2, "too_close_to_tell": 3}}, "PBE0-D3(BJ) against ωB97M-V": {"on_each_member's_sign": {"agree": 7, "disagree": 0}, "on_each_pair's_order": {"agree": 17, "disagree": 0, "too_close_to_tell": 4}, "mean_difference": -0.0671, "mean_absolute_difference_as_percent_of_the_mean_size": 0.7, "mean_absolute_difference_in_changes_between_members_as_percent_of_their_mean_size": 12.0}, "r²SCAN-D4 against ωB97M-V": {"on_each_member's_sign": {"agree": 7, "disagree": 0}, "on_each_pair's_order": {"agree": 17, "disagree": 2, "too_close_to_tell": 2}, "mean_difference": -0.166, "mean_absolute_difference_as_percent_of_the_mean_size": 1.8, "mean_absolute_difference_in_changes_between_members_as_percent_of_their_mean_size": 17.3}, "B2GP-PLYP-D3(BJ) against ωB97M-V": {"on_each_member's_sign": {"agree": 7, "disagree": 0}, "on_each_pair's_order": {"agree": 19, "disagree": 0, "too_close_to_tell": 2}, "mean_difference": -0.0586, "mean_absolute_difference_as_percent_of_the_mean_size": 0.6, "mean_absolute_difference_in_changes_between_members_as_percent_of_their_mean_size": 8.8}, "CCSD(T) against ωB97M-V": {"on_each_member's_sign": {"agree": 7, "disagree": 0}, "on_each_pair's_order": {"agree": 17, "disagree": 0, "too_close_to_tell": 4}, "mean_difference": 0.0414, "mean_absolute_difference_as_percent_of_the_mean_size": 0.4, "mean_absolute_difference_in_changes_between_members_as_percent_of_their_mean_size": 9.7}}}, {"quantity": "the threshold at 0 K of dissociative attachment, with the electron on what remains, in eV", "methods_and_checks": ["A threshold is the least energy that an electron has to bring for the parts at rest, with no barrier or resonance calculated, and a negative one means that the step gives out energy. Single points in PySCF, in a triple-zeta basis with diffuse functions (quadruple zeta for CCSD(T)), on ωB97X-D3(BJ) structures, with a shared spin–orbit shift and, unless the value is vertical, zero-point energy. A member may never have been made. Each ion has the lowest form that any start reached. Other isomers weren't searched for, and may lie lower. Thresholds of attachment aren't checked against measurements."], "members": [{"member": "e⁻ + HfCpMe → HfCp⁻ + CH3 (X = Cp)", "note": "ωB97M-V is 0.35 eV from CCSD(T) for this value, so the main value is unsure. In ωB97M-V, HfCpMe is a mixture of spins (⟨S²⟩ is 0.41, against 0.00 for a pure singlet), and no energy is corrected for that. Its own record has more doubts.", "ωB97M-V": 2.91, "PBE0-D3(BJ)": 2.58, "r²SCAN-D4": 2.46, "B2GP-PLYP-D3(BJ)": 2.79, "CCSD(T)": 2.55}, {"member": "e⁻ + Hf(MeCp)Me → Hf(MeCp)⁻ + CH3 (X = MeCp, methylcyclopentadienyl)", "note": "ωB97M-V is 0.37 eV from CCSD(T) for this value, so the main value is unsure. In ωB97M-V, Hf(MeCp)Me is a mixture of spins (⟨S²⟩ is 0.40, against 0.00 for a pure singlet), and no energy is corrected for that. Its own record has more doubts.", "ωB97M-V": 2.93, "PBE0-D3(BJ)": 2.59, "r²SCAN-D4": 2.47, "B2GP-PLYP-D3(BJ)": 2.81, "CCSD(T)": 2.56}, {"member": "e⁻ + HfMe2 → HfMe⁻ + CH3 (X = Me)", "ωB97M-V": 3.05, "PBE0-D3(BJ)": 2.85, "r²SCAN-D4": 2.72, "B2GP-PLYP-D3(BJ)": 2.99, "CCSD(T)": 2.93}, {"member": "e⁻ + HfMeF → HfF⁻ + CH3 (X = F)", "ωB97M-V": 2.93, "PBE0-D3(BJ)": 2.67, "r²SCAN-D4": 2.65, "B2GP-PLYP-D3(BJ)": 2.86, "CCSD(T)": 2.82}, {"member": "e⁻ + HfMeCl → HfCl⁻ + CH3 (X = Cl)", "note": "In the reference determinant of CCSD(T), HfMeCl is a mixture of spins (⟨S²⟩ is 0.49, against 0.00 for a pure singlet), which makes CCSD(T) less sure.", "ωB97M-V": 2.75, "PBE0-D3(BJ)": 2.61, "r²SCAN-D4": 2.5, "B2GP-PLYP-D3(BJ)": 2.7, "CCSD(T)": 2.61}], "agreement": {"margin": 0.05, "all methods": {"on_each_member's_sign": {"agree": 5, "disagree": 0}, "on_each_pair's_order": {"agree": 5, "disagree": 1, "too_close_to_tell": 4}}, "PBE0-D3(BJ) against ωB97M-V": {"on_each_member's_sign": {"agree": 5, "disagree": 0}, "on_each_pair's_order": {"agree": 5, "disagree": 0, "too_close_to_tell": 5}, "mean_difference": -0.254, "mean_absolute_difference_as_percent_of_the_mean_size": 8.7, "mean_absolute_difference_in_changes_between_members_as_percent_of_their_mean_size": 85.5}, "r²SCAN-D4 against ωB97M-V": {"on_each_member's_sign": {"agree": 5, "disagree": 0}, "on_each_pair's_order": {"agree": 5, "disagree": 0, "too_close_to_tell": 5}, "mean_difference": -0.354, "mean_absolute_difference_as_percent_of_the_mean_size": 12.1, "mean_absolute_difference_in_changes_between_members_as_percent_of_their_mean_size": 95.2}, "B2GP-PLYP-D3(BJ) against ωB97M-V": {"on_each_member's_sign": {"agree": 5, "disagree": 0}, "on_each_pair's_order": {"agree": 7, "disagree": 0, "too_close_to_tell": 3}, "mean_difference": -0.084, "mean_absolute_difference_as_percent_of_the_mean_size": 2.9, "mean_absolute_difference_in_changes_between_members_as_percent_of_their_mean_size": 32.3}, "CCSD(T) against ωB97M-V": {"on_each_member's_sign": {"agree": 5, "disagree": 0}, "on_each_pair's_order": {"agree": 5, "disagree": 1, "too_close_to_tell": 4}, "mean_difference": -0.22, "mean_absolute_difference_as_percent_of_the_mean_size": 7.5, "mean_absolute_difference_in_changes_between_members_as_percent_of_their_mean_size": 122.6}}}]}